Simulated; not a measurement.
{"formula": "AgCuGa2Te2Se2", "space_group": "C2", "property": "point defect", "of": {"defect": "Se vacancy"}, "method": {"name": "DD-RSH-CAM supercell at one k-point, with the atoms held where r²SCAN+rVV10 left them after a search in PBEsol, and corrected for its size", "program": "VASP 6.6.1, with our DFT code for the band gap and the permittivities, our DFT code for the step to the valence-band top, and pydefect 0.10.1 for the correction", "known_error": "Seven anion vacancies' levels were 0.2 eV from measured ones on average. Any check of this hybrid's levels against measurement, here or in the notes, used r²SCAN's step from the supercell's highest filled level to the valence-band top. None was repeated with the hybrid's own step, which is used here. That step is calculated in our DFT code, and is taken to be the same in VASP."}, "notes": ["Charges from +2 to −2 were calculated, in a supercell of 48 atoms whose images lie 11.1 Å apart. There, at one mean-value k-point, away from Γ, VASP relaxed 14 defect structures with PBEsol, and then, with r²SCAN+rVV10, the best at each charge that the defect held. A relaxation stops, often at its first step in the second functional, once it is predicted to gain under 4 meV more in the first or 8 meV in the second, and that gain is counted. One that runs out of steps may have up to 50 meV left. The size correction (after Kumagai and Oba) uses a static permittivity of 12.0 to 12.6 by axis.", "Only the nearest neighbours are listed, so longer bonds may be left out.", "The remaining notes are on the crystal's structure and ground state.", "r²SCAN+rVV10 puts Cu's and Ag's filled d levels too high, so such a compound's gap is typically 0.6 to 1.1 eV too narrow, and can close.", "With spin–orbit coupling a gap in r²SCAN+rVV10 is usually too narrow, so it needn't be nearer the real one than the gap without."], "caution": "Some of these results are doubtful; see the notes after them.", "values": {"host_band_gap_eV": 1.53, "stable_charges": [2, 0, -1, -2], "transition_levels": [{"charges": "+2/0", "above_valence_band_eV": 0.22, "below_conduction_band_eV": 1.31}, {"charges": "0/-1", "above_valence_band_eV": 1.23, "below_conduction_band_eV": 0.3}, {"charges": "-1/-2", "above_valence_band_eV": 1.42, "below_conduction_band_eV": 0.12}]}, "structure": {"cell": {"a": 8.38, "b": 11.56, "c": 5.911, "beta": 134.21}, "sites": [["Ag", "2a", 0, 0, 0], ["Cu", "2b", 0, 0.7792, 0.5], ["Ga", "2a", 0, 0.5096, 0], ["Ga", "2b", 0, 0.2717, 0.5], ["Te", "4c", 0.2378, 0.6477, 0.9853], ["Se", "4c", 0.2315, 0.3855, 0.466]], "relaxed_in": "r²SCAN+rVV10", "starting_structure": "a calculated one from the Materials Project"}, "ground_state": {"method": "r²SCAN+rVV10", "program": "our DFT code", "energy_above_hull_meV_per_atom": 34, "magnetic_order": "none"}, "notes_on_the_results": {"notes": ["VASP then ran DD-RSH-CAM on five of the defect's structures and on the perfect cell, with the atoms held. Those are the states that were stable in r²SCAN or might become so, and the hybrid hasn't tested any other charge. The valence-band top is the perfect cell's highest level, moved by DD-RSH-CAM's own step from its k-point to the true top, and the gap of 1.5 eV is DD-RSH-CAM's by our DFT code. These values leave out spin–orbit coupling, which narrows the ground state's gap by 0.12 eV. The step from the perfect cell's highest filled level to the valence-band top is 0.22 eV, by two DD-RSH-CAM runs in our DFT code on r²SCAN+rVV10's structures: the perfect supercell at its one k-point, and the crystal's own cell on a k-mesh. Having only one k-point shifts that level, usually downwards through the exact exchange, and counting the step from it cancels that error. DD-RSH-CAM's share of exact exchange falls from 100% at short range to 10% at long range, which is the inverse of the crystal's electronic permittivity, and is half way between at 0.4 Å. In our tests DD-RSH-CAM gives Cu₂O its measured gap, but makes those of CuCl, CuBr and CuI 0.5 to 0.8 eV too wide.", "As the Fermi level rises through the gap, the defect's charge goes from +2 to 0, then −1, then −2. (+2/0) lies 0.22 eV above the valence-band top and 1.31 eV below the conduction-band bottom. It takes more than one electron at once (negative U), and there the charge +1 lies 0.50 eV higher. (0/−1) lies 1.23 eV above the valence-band top and 0.30 eV below the conduction-band bottom. (−1/−2) lies 1.42 eV above the valence-band top and 0.12 eV below the conduction-band bottom.", "Counting from the valence-band top, the study from r²SCAN+rVV10's energies, in HSE06's gap of 1.2 eV, has (0/−1) at 1.07 eV; (−1/−2) at 1.07 eV. That puts (0/−1) 0.12 eV and (−1/−2) 0.12 eV below HSE06's conduction-band bottom.", "At a charge of +2, its 2 nearest Ga (at first 2.45 Å away) move about 0.75 Å outwards, its nearest Cu (at first 2.45 Å away) moves about 0.8 Å outwards, and its nearest Ag (at first 2.62 Å away) moves about 0.55 Å outwards. At a charge of 0, one Ag atom nearby moves 1.8 Å towards the site, and then has 2 Ga at 2.58 to 2.61 Å and 1 Cu at 3.05 Å. At a charge of −1, with one unpaired electron and 68% of the atoms' spin on two Ga, two Te and one Ag, one Ag atom nearby moves 1.6 Å towards the site, and then has 2 Ga at 2.59 Å and 1 Te at 3.07 Å. At a charge of −2, one Ag atom nearby moves 1.4 Å towards the site, and then has 2 Ga at 2.59 to 2.62 Å, 1 Cu at 2.86 Å and 2 Te at 3.11 Å.", "That near the valence-band top, and at so high a charge, (+2/0) may not lie in the gap at all, given the error of the correction for the cell's size. That near the conduction-band bottom, and at so high a charge, (−1/−2) may not lie in the gap at all, given the error of the correction for the cell's size. Not every starting structure settled in the search for a distortion that traps an electron at a charge of +2, so a lower state at a charge of +1 may have been missed.", "The charge −1 is stable by only 0.09 eV, which is within this method's error, so it may not be stable at all."]}, "run_times": {"this_property": ["Our DFT code, r²SCAN DFPT permittivity and Born charges with their ground state (8 atoms, 200 k-points, further k-points of its own for the field's response): 1.9 min on 16 vCPUs (AMD EPYC).", "Our DFT code, RPA@r²SCAN dielectric matrix at one q-point with its ground state (8 atoms, 4 k-points, 856 empty bands, 150 eV screening cutoff): 40 s on 16 vCPUs (Intel Xeon).", "Our DFT code, DD-RSH-CAM single point (8 atoms, 75 k-points): 2.1 min on 16 vCPUs (Intel Xeon).", "Our DFT code, DD-RSH-CAM's screened stand-in single point with band energies (8 atoms, 75 k-points, bands at 2 k-points): 1.8 min on 16 vCPUs (Intel Xeon).", "Our DFT code, r²SCAN single point, 2 runs (8 atoms): 11 s (48 k-points) and 45 s (200 k-points) on 4 vCPUs (Intel Xeon).", "Our DFT code, r²SCAN single point with band energies, 3 runs (8 atoms): from 13 s (112 k-points, bands at 4 k-points) to 39 s (120 k-points, bands at 180 k-points) on 4 vCPUs, summing to 75 s.", "Our DFT code, HSE06 single point with band energies (8 atoms, 75 k-points, bands at 2 k-points): 1.9 min on 16 vCPUs (Intel Xeon 6975P-C).", "Our DFT code, r²SCAN DFPT Γ-point phonons, permittivity and Born charges with their ground state (8 atoms, 200 k-points, further k-points of its own for the field's response): 2.9 min on 16 vCPUs (AMD EPYC).", "pydefect, finite-size charge corrections, 26 runs: 1 to 3 s each on 4 vCPUs, summing to 59 s.", "Our DFT code, DD-RSH-CAM single point of the perfect supercell for the step to the valence-band top (48 atoms, 1 k-point): 28 s on 16 vCPUs (Intel Xeon).", "Our DFT code, DD-RSH-CAM single point with band edges for the step to the valence-band top (8 atoms, 125 k-points): 40 s on 16 vCPUs (Intel Xeon).", "Its runs, timed or not, include those on the perfect crystal, and the semilocal search for the defect's structures."]}}